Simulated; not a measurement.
{"series": "Knocking Hf, kicked with one shared ligand, off hydroxylated monoclinic HfO₂(001), with 7.6 bridging OH per nm², along the normal, after a modification (OH replaced by Br)", "what_changes": "the coverage, and with it the site", "about": "These values are gathered from the members' own records, and the series may have further members that aren't given here. A pair of members is compared in the methods that have both. The methods disagree on it if two put it in opposite orders, each by more than any stated margin, and it's otherwise too close to tell if one is within that margin. Signs are counted likewise. A percentage is null where the mean size is within the margin. Agreement between methods doesn't show that they're right.", "quantities": [{"quantity": "the least kick that takes it off, in eV", "methods_and_checks": ["Molecular dynamics in r²SCAN in VASP, on few k-points, with each threshold found to within 3%. Where surfaces are compared, each has one site, chosen for its few bonds to the host, and beside a foreign atom if any is. It needn't be the easiest site. A group's atoms all get the same velocity, and the threshold for a recoil of just one of them could be quite different. A sample was searched again in other functionals. Three thresholds in r²SCAN were checked against electron-beam damage. A threshold's largest part is the energy to free an atom, which was checked by 24 elements' cohesive energies, without zero-point or spin–orbit terms. In r²SCAN those are a mean of 0.36 eV (6%) off, and the differences between elements 0.51 eV (25%), of which 94% have the right sign. The three thresholds meet the marks that were set beforehand, and those differences miss theirs, of 20%. Neither check has a surface of this sort, so it's unchecked."], "members": [{"member": "4 in the cell, or 3.8 per nm²: HfBr from atom 66, with 6 bonds to Hf and O", "note": "HfBrO(OH) leaves. Its own record lists doubts.", "r²SCAN": 11.6}, {"member": "6 in the cell, or 5.7 per nm²: HfBr from atom 105, with 6 bonds to Br, Hf and O", "note": "HfBr₂O leaves. Its own record lists doubts.", "r²SCAN": 15.6}]}, {"quantity": "the frozen removal energy, in eV", "methods_and_checks": ["In VASP, on few k-points. The energy to take the kicked atoms far away with every atom frozen, theirs and the slab's, as single points on the r²SCAN structure. The slab and the free atoms are each neutral, and each the lowest that a few starting spins led to. The other methods start from r²SCAN's electronic states, and only rVV10 has long-range dispersion. Nothing relaxes, so it's more than a desorption energy. It can't be measured."], "members": [{"member": "4 in the cell, or 3.8 per nm²: HfBr from atom 66, with 6 bonds to Hf and O", "note": "Its own record lists doubts.", "r²SCAN": 21.16, "r²SCAN+rVV10": 21.66, "PBEsol": 21.05, "RPBE": 18.53, "HSE06": 21.11}, {"member": "6 in the cell, or 5.7 per nm²: HfBr from atom 105, with 6 bonds to Br, Hf and O", "note": "Its own record lists doubts.", "r²SCAN": 18.73, "r²SCAN+rVV10": 19.26, "PBEsol": 18.66, "RPBE": 16.21, "HSE06": 18.77}], "agreement": {"margin": 0.1, "all methods": {"on_each_member's_sign": {"agree": 2, "disagree": 0}, "on_each_pair's_order": {"agree": 1, "disagree": 0}}, "r²SCAN+rVV10 against r²SCAN": {"on_each_member's_sign": {"agree": 2, "disagree": 0}, "on_each_pair's_order": {"agree": 1, "disagree": 0}, "mean_difference": 0.515, "mean_absolute_difference_as_percent_of_the_mean_size": 2.6, "mean_absolute_difference_in_changes_between_members_as_percent_of_their_mean_size": 1.2}, "PBEsol against r²SCAN": {"on_each_member's_sign": {"agree": 2, "disagree": 0}, "on_each_pair's_order": {"agree": 1, "disagree": 0}, "mean_difference": -0.09, "mean_absolute_difference_as_percent_of_the_mean_size": 0.5, "mean_absolute_difference_in_changes_between_members_as_percent_of_their_mean_size": 1.6}, "RPBE against r²SCAN": {"on_each_member's_sign": {"agree": 2, "disagree": 0}, "on_each_pair's_order": {"agree": 1, "disagree": 0}, "mean_difference": -2.57, "mean_absolute_difference_as_percent_of_the_mean_size": 12.9, "mean_absolute_difference_in_changes_between_members_as_percent_of_their_mean_size": 4.5}, "HSE06 against r²SCAN": {"on_each_member's_sign": {"agree": 2, "disagree": 0}, "on_each_pair's_order": {"agree": 1, "disagree": 0}, "mean_difference": -0.005, "mean_absolute_difference_as_percent_of_the_mean_size": 0.2, "mean_absolute_difference_in_changes_between_members_as_percent_of_their_mean_size": 3.7}}}]}